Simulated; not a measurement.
{"formula": "P4ON6", "space_group": "Pnnm", "property": "shifts of the vibrations at Γ with pressure", "method": {"name": "harmonic modes at Γ, from force constants by perturbation theory in r²SCAN, in cells with 2% less and more volume, with the shape and atoms relaxed", "program": "The DFT code, with our own scripts for the modes and their slopes", "known_error": "In our tests on 14 insulators without moments, half of 62 measured slopes, all under 10 cm⁻¹ per GPa, were met within 0.4, and nine in ten within 1.1."}, "notes": ["A Grüneisen parameter is −d ln ν/d ln V, and a slope is that times the frequency over the bulk modulus, both at zero pressure and 0 K.", "In our tests, two codes' Grüneisen parameters differed by up to 0.15 for lines above 170 cm⁻¹, and mostly by up to 0.4 for those from 90 to 150, and none under 90 was compared. For a line near 90 cm⁻¹ that pressure softens fast, they were −5.9 and −4.4.", "Polar modes are taken at their transverse frequencies.", "Wavevectors q are in the reciprocal axes of the conventional cell.", "The remaining notes are on the crystal's structure and ground state.", "The gap in r²SCAN is typically 20 to 30% too narrow, by our tests."], "caution": "Some of these results are doubtful; see the notes after them.", "values": {"highest_mode_slope_cm-1_per_GPa": 4.7, "highest_mode_gruneisen_parameter": 0.52, "least_gruneisen_parameter_of_modes_from_50_cm-1": -8.7, "modes": [{"frequency_cm-1": 80, "symmetry": "Au", "allowed_in": "neither Raman nor infrared", "gruneisen_parameter": -8.7, "slope_cm-1_per_GPa": -4.4, "kinetic_energy_and_motion": "O 48%, N 46%"}, {"frequency_cm-1": 107, "symmetry": "B3g", "allowed_in": "Raman", "gruneisen_parameter": -5.8, "slope_cm-1_per_GPa": -3.9, "kinetic_energy_and_motion": "N 83%, P 17%"}, {"frequency_cm-1": 109, "symmetry": "B2g", "allowed_in": "Raman", "gruneisen_parameter": -4.3, "slope_cm-1_per_GPa": -2.9, "kinetic_energy_and_motion": "N 82%, P 18%"}, {"frequency_cm-1": 110, "symmetry": "B1u", "allowed_in": "infrared", "gruneisen_parameter": -5.4, "slope_cm-1_per_GPa": -3.7, "kinetic_energy_and_motion": "N 51%, O 47%"}, {"frequency_cm-1": 121, "symmetry": "B2u", "allowed_in": "infrared", "gruneisen_parameter": -1.9, "slope_cm-1_per_GPa": -1.4, "kinetic_energy_and_motion": "O 48%, N 30%, P 22%"}, {"frequency_cm-1": 147, "symmetry": "B3u", "allowed_in": "infrared", "gruneisen_parameter": -3.0, "slope_cm-1_per_GPa": -2.7, "kinetic_energy_and_motion": "O 60%, N 31%"}, {"frequency_cm-1": 233, "symmetry": "B3g", "allowed_in": "Raman", "gruneisen_parameter": 0.31, "slope_cm-1_per_GPa": 0.5, "kinetic_energy_and_motion": "N 62%, P 38%"}, {"frequency_cm-1": 245, "symmetry": "Au", "allowed_in": "neither Raman nor infrared", "gruneisen_parameter": 0.31, "slope_cm-1_per_GPa": 0.5, "kinetic_energy_and_motion": "N 53%, P 47%"}, {"frequency_cm-1": 255, "symmetry": "B3u", "allowed_in": "infrared", "gruneisen_parameter": 0.25, "slope_cm-1_per_GPa": 0.4, "kinetic_energy_and_motion": "P 55%, N 34%"}, {"frequency_cm-1": 258, "symmetry": "B2u", "allowed_in": "infrared", "gruneisen_parameter": -0.41, "slope_cm-1_per_GPa": -0.7, "kinetic_energy_and_motion": "P 35%, O 33%, N 32%"}, {"frequency_cm-1": 272, "symmetry": "B2g", "allowed_in": "Raman", "gruneisen_parameter": 0.4, "slope_cm-1_per_GPa": 0.7, "kinetic_energy_and_motion": "N 61%, P 39%"}, {"frequency_cm-1": 274, "symmetry": "Ag", "allowed_in": "Raman", "gruneisen_parameter": 0.24, "slope_cm-1_per_GPa": 0.4, "kinetic_energy_and_motion": "N 90%"}, {"frequency_cm-1": 279, "symmetry": "B1g", "allowed_in": "Raman", "gruneisen_parameter": -0.01, "slope_cm-1_per_GPa": 0.0, "kinetic_energy_and_motion": "N 95%"}, {"frequency_cm-1": 322, "symmetry": "B2g", "allowed_in": "Raman", "gruneisen_parameter": 0.2, "slope_cm-1_per_GPa": 0.4, "kinetic_energy_and_motion": "P 59%, N 41%"}, {"frequency_cm-1": 344, "symmetry": "B3g", "allowed_in": "Raman", "gruneisen_parameter": 0.26, "slope_cm-1_per_GPa": 0.6, "kinetic_energy_and_motion": "P 69%, N 31%"}, {"frequency_cm-1": 364, "symmetry": "B3u", "allowed_in": "infrared", "gruneisen_parameter": 0.17, "slope_cm-1_per_GPa": 0.4, "kinetic_energy_and_motion": "P 43%, N 30%, O 27%"}, {"frequency_cm-1": 376, "symmetry": "B3u", "allowed_in": "infrared", "gruneisen_parameter": -0.56, "slope_cm-1_per_GPa": -1.3, "kinetic_energy_and_motion": "N 84%, P 16%"}, {"frequency_cm-1": 380, "symmetry": "B2u", "allowed_in": "infrared", "gruneisen_parameter": -0.21, "slope_cm-1_per_GPa": -0.5, "kinetic_energy_and_motion": "P 52%, N 46%"}, {"frequency_cm-1": 386, "symmetry": "Au", "allowed_in": "neither Raman nor infrared", "gruneisen_parameter": 0.68, "slope_cm-1_per_GPa": 1.7, "kinetic_energy_and_motion": "O 50%, N 44%"}, {"frequency_cm-1": 402, "symmetry": "B1u", "allowed_in": "infrared", "gruneisen_parameter": 0.5, "slope_cm-1_per_GPa": 1.3, "kinetic_energy_and_motion": "N 50%, O 40%"}, {"frequency_cm-1": 418, "symmetry": "Ag", "allowed_in": "Raman", "gruneisen_parameter": 0.33, "slope_cm-1_per_GPa": 0.9, "kinetic_energy_and_motion": "N 57%, P 43%"}, {"frequency_cm-1": 426, "symmetry": "B1u", "allowed_in": "infrared", "gruneisen_parameter": 0.46, "slope_cm-1_per_GPa": 1.2, "kinetic_energy_and_motion": "N 77%, P 19%"}, {"frequency_cm-1": 426, "symmetry": "Au", "allowed_in": "neither Raman nor infrared", "gruneisen_parameter": 0.44, "slope_cm-1_per_GPa": 1.2, "kinetic_energy_and_motion": "N 60%, P 40%"}, {"frequency_cm-1": 427, "symmetry": "B2u", "allowed_in": "infrared", "gruneisen_parameter": -0.04, "slope_cm-1_per_GPa": -0.1, "kinetic_energy_and_motion": "N 74%, P 25%"}, {"frequency_cm-1": 434, "symmetry": "B1g", "allowed_in": "Raman", "gruneisen_parameter": 0.15, "slope_cm-1_per_GPa": 0.4, "kinetic_energy_and_motion": "N 88%"}, {"frequency_cm-1": 436, "symmetry": "Ag", "allowed_in": "Raman", "gruneisen_parameter": 0.08, "slope_cm-1_per_GPa": 0.2, "kinetic_energy_and_motion": "N 52%, P 48%"}, {"frequency_cm-1": 437, "symmetry": "B3g", "allowed_in": "Raman", "gruneisen_parameter": 0.32, "slope_cm-1_per_GPa": 0.9, "kinetic_energy_and_motion": "P 68%, N 32%"}, {"frequency_cm-1": 446, "symmetry": "B2g", "allowed_in": "Raman", "gruneisen_parameter": 0.59, "slope_cm-1_per_GPa": 1.7, "kinetic_energy_and_motion": "P 76%, N 24%"}, {"frequency_cm-1": 457, "symmetry": "B2u", "allowed_in": "infrared", "gruneisen_parameter": 0.34, "slope_cm-1_per_GPa": 1.0, "kinetic_energy_and_motion": "N 67%, O 18%, P 15%"}, {"frequency_cm-1": 501, "symmetry": "B3u", "allowed_in": "infrared", "gruneisen_parameter": 0.22, "slope_cm-1_per_GPa": 0.7, "kinetic_energy_and_motion": "N 66%, P 31%"}, {"frequency_cm-1": 552, "symmetry": "B1g", "allowed_in": "Raman", "gruneisen_parameter": 0.61, "slope_cm-1_per_GPa": 2.1, "kinetic_energy_and_motion": "N 80%, P 20%"}, {"frequency_cm-1": 555, "symmetry": "Ag", "allowed_in": "Raman", "gruneisen_parameter": 0.5, "slope_cm-1_per_GPa": 1.7, "kinetic_energy_and_motion": "N 97%"}, {"frequency_cm-1": 576, "symmetry": "B1g", "allowed_in": "Raman", "gruneisen_parameter": 0.53, "slope_cm-1_per_GPa": 1.9, "kinetic_energy_and_motion": "P 74%, N 26%"}, {"frequency_cm-1": 644, "symmetry": "B1g", "allowed_in": "Raman", "gruneisen_parameter": 0.43, "slope_cm-1_per_GPa": 1.7, "kinetic_energy_and_motion": "P 74%, N 26%"}, {"frequency_cm-1": 650, "symmetry": "B2u", "allowed_in": "infrared", "gruneisen_parameter": 0.96, "slope_cm-1_per_GPa": 3.9, "kinetic_energy_and_motion": "P 74%, N 24%"}, {"frequency_cm-1": 661, "symmetry": "B3u", "allowed_in": "infrared", "gruneisen_parameter": 1.03, "slope_cm-1_per_GPa": 4.3, "kinetic_energy_and_motion": "P 70%, N 28%"}, {"frequency_cm-1": 671, "symmetry": "Au", "allowed_in": "neither Raman nor infrared", "gruneisen_parameter": 1.15, "slope_cm-1_per_GPa": 4.9, "kinetic_energy_and_motion": "N 56%, P 43%"}, {"frequency_cm-1": 696, "symmetry": "Ag", "allowed_in": "Raman", "gruneisen_parameter": 0.72, "slope_cm-1_per_GPa": 3.2, "kinetic_energy_and_motion": "P 82%, N 18%"}, {"frequency_cm-1": 762, "symmetry": "B1u", "allowed_in": "infrared", "gruneisen_parameter": 0.74, "slope_cm-1_per_GPa": 3.5, "kinetic_energy_and_motion": "P 66%, N 33%"}, {"frequency_cm-1": 778, "symmetry": "B3u", "allowed_in": "infrared", "gruneisen_parameter": 0.58, "slope_cm-1_per_GPa": 2.8, "kinetic_energy_and_motion": "P 75%, N 23%"}, {"frequency_cm-1": 783, "symmetry": "B1g", "allowed_in": "Raman", "gruneisen_parameter": 0.66, "slope_cm-1_per_GPa": 3.3, "kinetic_energy_and_motion": "P 91%"}, {"frequency_cm-1": 796, "symmetry": "B3g", "allowed_in": "Raman", "gruneisen_parameter": 1.44, "slope_cm-1_per_GPa": 7.2, "kinetic_energy_and_motion": "N 83%, P 17%; stretches P–N"}, {"frequency_cm-1": 799, "symmetry": "B2g", "allowed_in": "Raman", "gruneisen_parameter": 1.35, "slope_cm-1_per_GPa": 6.8, "kinetic_energy_and_motion": "N 81%, P 19%; stretches P–N"}, {"frequency_cm-1": 811, "symmetry": "B2u", "allowed_in": "infrared", "gruneisen_parameter": 0.59, "slope_cm-1_per_GPa": 3.0, "kinetic_energy_and_motion": "P 72%, N 23%"}, {"frequency_cm-1": 819, "symmetry": "Ag", "allowed_in": "Raman", "gruneisen_parameter": 0.67, "slope_cm-1_per_GPa": 3.5, "kinetic_energy_and_motion": "P 98%"}, {"frequency_cm-1": 869, "symmetry": "B1u", "allowed_in": "infrared", "gruneisen_parameter": 1.4, "slope_cm-1_per_GPa": 7.7, "kinetic_energy_and_motion": "N 68%, P 32%; stretches P–N"}, {"frequency_cm-1": 908, "symmetry": "B2g", "allowed_in": "Raman", "gruneisen_parameter": 0.77, "slope_cm-1_per_GPa": 4.4, "kinetic_energy_and_motion": "P 70%, N 30%; stretches P–N"}, {"frequency_cm-1": 920, "symmetry": "B3g", "allowed_in": "Raman", "gruneisen_parameter": 0.89, "slope_cm-1_per_GPa": 5.1, "kinetic_energy_and_motion": "P 71%, N 29%; stretches P–N"}, {"frequency_cm-1": 953, "symmetry": "B3u", "allowed_in": "infrared", "gruneisen_parameter": 1.76, "slope_cm-1_per_GPa": 10.6, "kinetic_energy_and_motion": "N 45%, O 42%; stretches P–N and P–O"}, {"frequency_cm-1": 963, "symmetry": "B2u", "allowed_in": "infrared", "gruneisen_parameter": 1.8, "slope_cm-1_per_GPa": 10.9, "kinetic_energy_and_motion": "N 53%, O 31%, P 17%; stretches P–N and P–O"}, {"frequency_cm-1": 996, "symmetry": "Au", "allowed_in": "neither Raman nor infrared", "gruneisen_parameter": 1.1, "slope_cm-1_per_GPa": 6.9, "kinetic_energy_and_motion": "N 59%, P 40%; stretches P–N"}, {"frequency_cm-1": 1039, "symmetry": "B2u", "allowed_in": "infrared", "gruneisen_parameter": 1.18, "slope_cm-1_per_GPa": 7.7, "kinetic_energy_and_motion": "O 47%, N 37%, P 16%; stretches P–O and P–N"}, {"frequency_cm-1": 1068, "symmetry": "B3u", "allowed_in": "infrared", "gruneisen_parameter": 1.24, "slope_cm-1_per_GPa": 8.3, "kinetic_energy_and_motion": "N 47%, O 37%, P 16%; stretches P–N and P–O"}, {"frequency_cm-1": 1175, "symmetry": "Ag", "allowed_in": "Raman", "gruneisen_parameter": 1.51, "slope_cm-1_per_GPa": 11.2, "kinetic_energy_and_motion": "N 92%; stretches P–N"}, {"frequency_cm-1": 1223, "symmetry": "B1g", "allowed_in": "Raman", "gruneisen_parameter": 1.5, "slope_cm-1_per_GPa": 11.6, "kinetic_energy_and_motion": "N 91%; stretches P–N"}, {"frequency_cm-1": 1305, "symmetry": "B3g", "allowed_in": "Raman", "gruneisen_parameter": 0.95, "slope_cm-1_per_GPa": 7.8, "kinetic_energy_and_motion": "N 81%, P 19%; stretches P–N"}, {"frequency_cm-1": 1307, "symmetry": "B2g", "allowed_in": "Raman", "gruneisen_parameter": 0.97, "slope_cm-1_per_GPa": 8.0, "kinetic_energy_and_motion": "N 81%, P 19%; stretches P–N"}, {"frequency_cm-1": 1350, "symmetry": "Ag", "allowed_in": "Raman", "gruneisen_parameter": 0.65, "slope_cm-1_per_GPa": 5.5, "kinetic_energy_and_motion": "N 92%; stretches P–N"}, {"frequency_cm-1": 1351, "symmetry": "B1u", "allowed_in": "infrared", "gruneisen_parameter": 0.72, "slope_cm-1_per_GPa": 6.2, "kinetic_energy_and_motion": "N 84%, P 16%; stretches P–N"}, {"frequency_cm-1": 1354, "symmetry": "Au", "allowed_in": "neither Raman nor infrared", "gruneisen_parameter": 0.71, "slope_cm-1_per_GPa": 6.0, "kinetic_energy_and_motion": "N 81%, P 19%; stretches P–N"}, {"frequency_cm-1": 1388, "symmetry": "B2u", "allowed_in": "infrared", "gruneisen_parameter": 0.68, "slope_cm-1_per_GPa": 6.0, "kinetic_energy_and_motion": "N 77%, P 16%; stretches P–N"}, {"frequency_cm-1": 1390, "symmetry": "B3u", "allowed_in": "infrared", "gruneisen_parameter": 0.71, "slope_cm-1_per_GPa": 6.2, "kinetic_energy_and_motion": "N 75%, P 18%; stretches P–N"}, {"frequency_cm-1": 1440, "symmetry": "B1g", "allowed_in": "Raman", "gruneisen_parameter": 0.52, "slope_cm-1_per_GPa": 4.7, "kinetic_energy_and_motion": "N 85%, P 15%; stretches P–N"}], "bulk_modulus_GPa": 159, "percent_change_of_axes_for_1_percent_of_volume": {"a": 0.61, "b": 0.26, "c": 0.13}}, "structure": {"cell": {"a": 6.115, "b": 6.859, "c": 6.839}, "sites": [["P", "4e", 0, 0, 0.1859], ["P", "4g", 0.2057, 0.36, 0], ["O", "2c", 0, 0.5, 0], ["N", "4g", 0.1021, 0.137, 0], ["N", "8h", 0.1754, 0.8795, 0.2986]], "relaxed_in": "r²SCAN", "starting_structure": "a calculated one from the Materials Project"}, "ground_state": {"method": "r²SCAN", "program": "dft", "energy_above_hull_meV_per_atom": 0, "magnetic_order": "none"}, "notes_on_the_results": {"notes": ["Its harmonic spectrum, by frozen waves, has a mode of 42i cm⁻¹ at q = (0, 1/2, 1/2), so the crystal may distort at 0 K, and all of this is for the undistorted structure."]}, "run_times": {"this_property": ["r²SCAN relaxation in a fixed cell, 8 runs (22 atoms, 128 k-points): from 8 s (2 steps) to 19 s (6 steps) on 16 vCPUs (AMD EPYC), summing to 1.7 min.", "r²SCAN DFPT Γ-point phonons with their ground state, 3 runs (22 atoms, 36 k-points): 25 to 26 s each on 16 vCPUs (AMD EPYC), summing to 76 s.", "Together these used 48 vCPU-minutes."]}}